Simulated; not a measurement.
{"formula": "Cs5I4Cl", "space_group": "Immm", "property": "effective masses", "method": {"name": "r²SCAN+rVV10 without spin–orbit coupling or phonons, as the bare bands' conductivity masses, averaged over each edge's carriers at 300 K", "program": "The DFT code and BoltzTraP2 26.3.1", "known_error": "In our tests against HSE06 with spin–orbit coupling, r²SCAN's mean masses were 8% off for the electrons of 12 semiconductors and 13% off for the holes of nine, which were mostly too light."}, "notes": ["A carrier's mass is the harmonic mean over directions.", "The distance to the next band is the least at one k-point, among the states within 0.1 eV of the edge.", "Spin–orbit coupling on its heavy atoms can change the masses markedly.", "The remaining notes are on the crystal's structure and ground state.", "The gap of a halide in r²SCAN+rVV10 is typically 25 to 35% too narrow, by our tests.", "With spin–orbit coupling a gap in r²SCAN+rVV10 is usually too narrow, so it needn't be nearer the real one than the gap without."], "structure": {"cell": {"a": 5.295, "b": 7.551, "c": 26.643}, "sites": [["Cs", "2a", 0, 0, 0], ["Cs", "4i", 0, 0, 0.2043], ["Cs", "4i", 0, 0, 0.4133], ["I", "4j", 0.5, 0, 0.101], ["I", "4j", 0.5, 0, 0.3081], ["Cl", "2d", 0.5, 0, 0.5]], "relaxed_in": "r²SCAN+rVV10", "starting_structure": "a calculated one from the Alexandria database"}, "values": {"electron_mass_mₑ": 0.38, "electron_masses_by_direction_mₑ": {"along b": 0.37, "along c": 0.38, "along a": 0.39}, "electron_density_of_states_mass_mₑ": 0.37, "effective_density_of_conduction_states_at_300_K_per_cm3": 5.7e+18, "conduction_bottom_at": "Γ", "distance_to_the_next_conduction_band_eV": 0.41, "hole_mass_mₑ": 2.5, "hole_masses_by_direction_mₑ": {"along b": 0.99, "along a": 6.2, "along c": 23}, "hole_density_of_states_mass_mₑ": 6.1, "effective_density_of_valence_states_at_300_K_per_cm3": 3.8e+20, "valence_top_at": "Γ", "distance_to_the_next_valence_band_eV": 0.0}, "ground_state": {"method": "r²SCAN+rVV10", "program": "dft", "energy_above_hull_meV_per_atom": 53, "magnetic_order": "none"}, "run_times": {"this_property": ["r²SCAN+rVV10 single point with band energies, 6 runs (10 atoms, 25 k-points): from 15 s (bands at 47 k-points) to 36 s (bands at 320 k-points) on 16 vCPUs (Intel Xeon), summing to 2.5 min.", "r²SCAN+rVV10 single point with band energies (10 atoms, 25 k-points, bands at 1 k-point): 13 s on 4 vCPUs (Intel Xeon).", "BoltzTraP2, band interpolation and Boltzmann transport (10 atoms, 13 bands, 428 irreducible k-points): 11 s on 4 vCPUs (AMD EPYC).", "Together these used 41 vCPU-minutes."]}}